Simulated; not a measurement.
{"formula": "Zr10GeSb6", "space_group": "P-31m", "property": "optical response and colour of a metal", "method": {"name": "r²SCAN", "program": "dft", "known_error": "In our tests on 21 metals, its reflectance near 633 nm missed the measured one by 4 percentage points in the median, but by 19 to 28 in copper, TiN and AuAl₂, and in an earlier test by 38 in VN."}, "notes": ["The spectrum is that of independent particles, without local fields or spin–orbit coupling. The free electrons' damping isn't calculated, but taken as 0.1 eV. The transitions between bands are smeared by 0.1 eV, and their lifetimes, which would smooth peaks and dips, are left out.", "A reflectance is a flat surface's at normal incidence, and the colour is that of its mirror reflection in daylight. They and ε are means over polarisations. The film is free-standing and has that mean ε, and the sunlight is AM1.5G. The sphere is far smaller than the wavelength, and a value for a range is a mean over photon energy.", "The lowest plasmon is taken as the first energy at which ε₁ rises through zero with an ε₂ under 2, or under 5 if that zero is sharp. The strongest peak of energy loss can lie far higher. Over 8 eV ε₁ often grazes zero, so the plasmon can be many eV wide, and another zero could have counted. Its energy hasn't been tested against measurement."], "values": {"unscreened_plasma_energy_of_free_electrons_eV": 2.32, "least_unscreened_plasma_energy_over_polarisations_eV": 1.96, "polarisation_of_plasmon_and_onset": "along c", "lowest_plasmon_eV": 17.42, "interband_onset_eV": null, "reflectance_percent": {"450 nm": 45, "550 nm": 48, "633 nm": 52, "650 nm": 53}, "permittivity_at_633_nm": {"ε1": -0.24, "ε2": 18}, "interband_ε2": {"0.5 eV": 69, "0.75 eV": 42, "1 eV": 37, "1.25 eV": 33, "1.5 eV": 26, "2 eV": 18, "3 eV": 12, "5 eV": 12}, "plasmonic_quality_−ε1/ε2_at_633_nm": 0.01, "colour_CIELAB": {"L*": 75, "a*": 2, "b*": 5, "C*": 5}, "sunlight_absorbed_by_an_opaque_piece_percent": 45, "daylight_through_a_10_nm_film_percent": 28, "width_of_hyperbolic_range_eV": 0.0, "absorption_of_a_small_sphere_in_water_um2_per_um3": {"400 to 700 nm": 16, "700 to 1350 nm": 5.0}, "mean_interband_ε2_from_800_to_2500_nm": 39}, "structure": {"cell": {"a": 8.558, "c": 5.848}, "sites": [["Zr", "2c", "1/3", "2/3", 0], ["Zr", "2d", "1/3", "2/3", 0.5], ["Zr", "6k", 0.2574, 0, 0.2629], ["Ge", "1a", 0, 0, 0], ["Sb", "6k", 0.3894, 0, 0.7507]], "relaxed_in": "r²SCAN", "starting_structure": "a guess, made by putting other elements into another crystal's structure, and relaxing or resizing it with learned potentials"}, "ground_state": {"method": "r²SCAN", "program": "dft", "energy_above_hull_meV_per_atom": 0, "magnetic_order": "none"}, "notes_on_the_results": {"notes": ["The free electrons' plasma energy is 2.32 eV (2.0 across c and 2.9 along c). The plasmon is given for light polarised along c, where the crystal conducts best. That polarisation's ε₁ first rises through zero at 0.77 eV, but with an ε₂ of 46 that is too damped to count as a plasmon. The lowest zero that is sharp, or has little loss, is the plasmon at 17.42 eV.", "For light polarised along c, the ε₂ of the transitions between bands is already over 1 at 0.3 eV, the lowest energy that is looked at, so no onset is given. A clear window, in which it stays under 1 just above the plasmon, is looked for only where the plasmon lies under 5 eV.", "At 633 nm, by axis, ε is 0.68 + 18i across c and −2.1 + 19i along c. Depending on the polarisation, it reflects 51% across c and 55% along c, a contrast of 4 points.", "The absorption of a small sphere of it in water has no strong, clear peak between 0.5 and 5 eV, but rises to 39 μm² per μm³ by 5 eV. The sphere's plasmon needs ε₁ near −3.5 and a small ε₂.", "From 4.32 eV to 5.53 eV, ε₁ is negative for one polarisation and positive for another, and that is the widest of several such stretches. But to count as hyperbolic it has to be larger in size than ε₂ in both, and no such range is 0.05 eV wide. Within that stretch it comes nearest at 5.32 eV, where ε is 1.3 + 13i across c and −1.1 + 11i along c."]}, "run_times": {"this_property": ["r²SCAN single point with independent-particle optics (17 atoms, 200 k-points, 268 bands, k·p interpolation between the k-points): 2.8 min on 4 vCPUs (AMD EPYC)."]}}